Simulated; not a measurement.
{"series": "elimination from an adsorbed fragment, as the crystal changes (reaction: AsH₂* + H* → AsH* + H₂(g); face: (001)-2×1; cover of the other sites: H; site: the two atoms of one dimer)", "what_changes": "the crystal", "about": "These values are gathered from the members' own records, and the series may have further members that aren't given here. A pair of members is compared in the methods that have both. The methods disagree on it if two put it in opposite orders, each by more than any stated margin, and it's otherwise too close to tell if one is within that margin. Signs are counted likewise. A percentage is null where the mean size is within the margin. Agreement between methods doesn't show that they're right.", "quantities": [{"quantity": "the barrier from the lowest earlier minimum on the surface to the saddle, in eV", "methods_and_checks": [{"for": ["Ge, at the two atoms of one dimer (Ge–AsH₂ and Ge–H)"], "about": "Plane-wave PAW DFT on slabs in the DFT code, with no zero-point terms. A learned potential proposed the structures, r²SCAN+rVV10 converged them, and any other method is a single point on those. This sort of step hasn't been checked against measurements. Where 17 of our saddles' energies from the gas were set against experiments, mostly for small molecules on silicon and metals, r²SCAN+rVV10 was off by 0.38 eV on average (70% of their mean size), and too low in 16. On the same structures the error was 0.30 eV (55%) in rev-vdW-DF2, 0.28 eV (51%) in RPBE. RPBE has no dispersion term, so can put a state that dispersion binds, as it does a large adsorbed molecule, far too high. The methods' agreement is therefore also counted without it."}, {"for": ["Si, at the two atoms of one dimer (Si–AsH₂ and Si–H)"], "about": "Plane-wave PAW DFT on slabs in the DFT code, with no zero-point terms. A learned potential proposed the structures, r²SCAN+rVV10 converged them, and any other method is a single point on those. This sort of step hasn't been checked against measurements. Where 17 of our saddles' energies from the gas were set against experiments, mostly for small molecules on silicon and metals, r²SCAN+rVV10 was off by 0.38 eV on average (70% of their mean size), and too low in 16. On the same structures the error was 0.30 eV (55%) in rev-vdW-DF2, 0.28 eV (51%) in RPBE. RPBE has no dispersion term, so can put a state that dispersion binds, as it does a large adsorbed molecule, far too high. The methods' agreement is therefore also counted without it. A value “on a cluster” is a hybrid's on the slab, corrected to the named method on a cluster that is cut from it, and so isn't independent of that hybrid's."}], "members": [{"member": "Ge, at the two atoms of one dimer (Ge–AsH₂ and Ge–H)", "note": "Its own record lists a doubt.", "r²SCAN+rVV10": 1.74, "HSE06-D3(BJ)": 1.8, "rev-vdW-DF2": 1.46, "RPBE": 1.51}, {"member": "Si, at the two atoms of one dimer (Si–AsH₂ and Si–H)", "note": "Its own record lists a doubt.", "r²SCAN+rVV10": 2.49, "CCSD(T) on a cluster": 2.61, "HSE06-D3(BJ)": 2.51, "rev-vdW-DF2": 2.25, "RPBE": 2.28, "ωB97M-V on a cluster": 2.53}], "agreement": {"margin": 0.03, "all methods but RPBE and CCSD(T) on a cluster and ωB97M-V on a cluster": {"on_each_member's_sign": {"agree": 2, "disagree": 0}, "on_each_pair's_order": {"agree": 1, "disagree": 0}}, "all methods": {"on_each_member's_sign": {"agree": 2, "disagree": 0}, "on_each_pair's_order": {"agree": 1, "disagree": 0}}, "HSE06-D3(BJ) against r²SCAN+rVV10": {"on_each_member's_sign": {"agree": 2, "disagree": 0}, "on_each_pair's_order": {"agree": 1, "disagree": 0}, "mean_difference": 0.04, "mean_absolute_difference_as_percent_of_the_mean_size": 1.9, "mean_absolute_difference_in_changes_between_members_as_percent_of_their_mean_size": 5.3}, "rev-vdW-DF2 against r²SCAN+rVV10": {"on_each_member's_sign": {"agree": 2, "disagree": 0}, "on_each_pair's_order": {"agree": 1, "disagree": 0}, "mean_difference": -0.26, "mean_absolute_difference_as_percent_of_the_mean_size": 12.3, "mean_absolute_difference_in_changes_between_members_as_percent_of_their_mean_size": 5.3}, "RPBE against r²SCAN+rVV10": {"on_each_member's_sign": {"agree": 2, "disagree": 0}, "on_each_pair's_order": {"agree": 1, "disagree": 0}, "mean_difference": -0.22, "mean_absolute_difference_as_percent_of_the_mean_size": 10.4, "mean_absolute_difference_in_changes_between_members_as_percent_of_their_mean_size": 2.7}}}, {"quantity": "the largest rise on the whole way from the reactants to the products, any desorption included, in eV", "methods_and_checks": [{"for": ["Ge, at the two atoms of one dimer (Ge–AsH₂ and Ge–H)"], "about": "Plane-wave PAW DFT on slabs in the DFT code, with no zero-point terms. A learned potential proposed the structures, r²SCAN+rVV10 converged them, and any other method is a single point on those. This sort of step hasn't been checked against measurements. Where 17 of our saddles' energies from the gas were set against experiments, mostly for small molecules on silicon and metals, r²SCAN+rVV10 was off by 0.38 eV on average (70% of their mean size), and too low in 16. On the same structures the error was 0.30 eV (55%) in rev-vdW-DF2, 0.28 eV (51%) in RPBE. RPBE has no dispersion term, so can put a state that dispersion binds, as it does a large adsorbed molecule, far too high. The methods' agreement is therefore also counted without it."}, {"for": ["Si, at the two atoms of one dimer (Si–AsH₂ and Si–H)"], "about": "Plane-wave PAW DFT on slabs in the DFT code, with no zero-point terms. A learned potential proposed the structures, r²SCAN+rVV10 converged them, and any other method is a single point on those. This sort of step hasn't been checked against measurements. Where 17 of our saddles' energies from the gas were set against experiments, mostly for small molecules on silicon and metals, r²SCAN+rVV10 was off by 0.38 eV on average (70% of their mean size), and too low in 16. On the same structures the error was 0.30 eV (55%) in rev-vdW-DF2, 0.28 eV (51%) in RPBE. RPBE has no dispersion term, so can put a state that dispersion binds, as it does a large adsorbed molecule, far too high. The methods' agreement is therefore also counted without it. A value “on a cluster” is a hybrid's on the slab, corrected to the named method on a cluster that is cut from it, and so isn't independent of that hybrid's."}], "members": [{"member": "Ge, at the two atoms of one dimer (Ge–AsH₂ and Ge–H)", "note": "Its own record lists a doubt.", "r²SCAN+rVV10": 1.74, "HSE06-D3(BJ)": 1.8, "rev-vdW-DF2": 1.56, "RPBE": 1.51}, {"member": "Si, at the two atoms of one dimer (Si–AsH₂ and Si–H)", "note": "Its own record lists a doubt.", "r²SCAN+rVV10": 2.49, "CCSD(T) on a cluster": 2.61, "HSE06-D3(BJ)": 2.51, "rev-vdW-DF2": 2.25, "RPBE": 2.28, "ωB97M-V on a cluster": 2.53}], "agreement": {"margin": 0.03, "all methods but RPBE and CCSD(T) on a cluster and ωB97M-V on a cluster": {"on_each_member's_sign": {"agree": 2, "disagree": 0}, "on_each_pair's_order": {"agree": 1, "disagree": 0}}, "all methods": {"on_each_member's_sign": {"agree": 2, "disagree": 0}, "on_each_pair's_order": {"agree": 1, "disagree": 0}}, "HSE06-D3(BJ) against r²SCAN+rVV10": {"on_each_member's_sign": {"agree": 2, "disagree": 0}, "on_each_pair's_order": {"agree": 1, "disagree": 0}, "mean_difference": 0.04, "mean_absolute_difference_as_percent_of_the_mean_size": 1.9, "mean_absolute_difference_in_changes_between_members_as_percent_of_their_mean_size": 5.3}, "rev-vdW-DF2 against r²SCAN+rVV10": {"on_each_member's_sign": {"agree": 2, "disagree": 0}, "on_each_pair's_order": {"agree": 1, "disagree": 0}, "mean_difference": -0.21, "mean_absolute_difference_as_percent_of_the_mean_size": 9.9, "mean_absolute_difference_in_changes_between_members_as_percent_of_their_mean_size": 8.0}, "RPBE against r²SCAN+rVV10": {"on_each_member's_sign": {"agree": 2, "disagree": 0}, "on_each_pair's_order": {"agree": 1, "disagree": 0}, "mean_difference": -0.22, "mean_absolute_difference_as_percent_of_the_mean_size": 10.4, "mean_absolute_difference_in_changes_between_members_as_percent_of_their_mean_size": 2.7}}}, {"quantity": "the reaction energy, in eV", "methods_and_checks": [{"for": ["Ge, at the two atoms of one dimer (Ge–AsH₂ and Ge–H)"], "about": "Plane-wave PAW DFT on slabs in the DFT code, with no zero-point terms. A learned potential proposed the structures, r²SCAN+rVV10 converged them, and any other method is a single point on those. This sort of step hasn't been checked against measurements. Where 17 of our saddles' energies from the gas were set against experiments, mostly for small molecules on silicon and metals, r²SCAN+rVV10 was off by 0.38 eV on average (70% of their mean size), and too low in 16. On the same structures the error was 0.30 eV (55%) in rev-vdW-DF2, 0.28 eV (51%) in RPBE. RPBE has no dispersion term, so can put a state that dispersion binds, as it does a large adsorbed molecule, far too high. The methods' agreement is therefore also counted without it."}, {"for": ["Si, at the two atoms of one dimer (Si–AsH₂ and Si–H)"], "about": "Plane-wave PAW DFT on slabs in the DFT code, with no zero-point terms. A learned potential proposed the structures, r²SCAN+rVV10 converged them, and any other method is a single point on those. This sort of step hasn't been checked against measurements. Where 17 of our saddles' energies from the gas were set against experiments, mostly for small molecules on silicon and metals, r²SCAN+rVV10 was off by 0.38 eV on average (70% of their mean size), and too low in 16. On the same structures the error was 0.30 eV (55%) in rev-vdW-DF2, 0.28 eV (51%) in RPBE. RPBE has no dispersion term, so can put a state that dispersion binds, as it does a large adsorbed molecule, far too high. The methods' agreement is therefore also counted without it. A value “on a cluster” is a hybrid's on the slab, corrected to the named method on a cluster that is cut from it, and so isn't independent of that hybrid's."}], "members": [{"member": "Ge, at the two atoms of one dimer (Ge–AsH₂ and Ge–H)", "note": "Its own record lists a doubt.", "r²SCAN+rVV10": 0.82, "HSE06-D3(BJ)": 0.9, "rev-vdW-DF2": 0.69, "RPBE": 0.66}, {"member": "Si, at the two atoms of one dimer (Si–AsH₂ and Si–H)", "note": "Its own record lists a doubt.", "r²SCAN+rVV10": 0.93, "CCSD(T) on a cluster": 1.02, "HSE06-D3(BJ)": 1.0, "rev-vdW-DF2": 0.85, "RPBE": 0.78, "ωB97M-V on a cluster": 1.08}], "agreement": {"margin": 0.03, "all methods but RPBE and CCSD(T) on a cluster and ωB97M-V on a cluster": {"on_each_member's_sign": {"agree": 2, "disagree": 0}, "on_each_pair's_order": {"agree": 1, "disagree": 0}}, "all methods": {"on_each_member's_sign": {"agree": 2, "disagree": 0}, "on_each_pair's_order": {"agree": 1, "disagree": 0}}, "HSE06-D3(BJ) against r²SCAN+rVV10": {"on_each_member's_sign": {"agree": 2, "disagree": 0}, "on_each_pair's_order": {"agree": 1, "disagree": 0}, "mean_difference": 0.075, "mean_absolute_difference_as_percent_of_the_mean_size": 8.6, "mean_absolute_difference_in_changes_between_members_as_percent_of_their_mean_size": 9.1}, "rev-vdW-DF2 against r²SCAN+rVV10": {"on_each_member's_sign": {"agree": 2, "disagree": 0}, "on_each_pair's_order": {"agree": 1, "disagree": 0}, "mean_difference": -0.105, "mean_absolute_difference_as_percent_of_the_mean_size": 12.0, "mean_absolute_difference_in_changes_between_members_as_percent_of_their_mean_size": 45.5}, "RPBE against r²SCAN+rVV10": {"on_each_member's_sign": {"agree": 2, "disagree": 0}, "on_each_pair's_order": {"agree": 1, "disagree": 0}, "mean_difference": -0.155, "mean_absolute_difference_as_percent_of_the_mean_size": 17.7, "mean_absolute_difference_in_changes_between_members_as_percent_of_their_mean_size": 9.1}}}]}